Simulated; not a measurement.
{"formula": "Mg3RhAu2Ga3", "space_group": "P-62m", "property": "plasma frequency and Fermi velocity", "method": {"name": "r²SCAN", "program": "The DFT code and BoltzTraP2 26.3.1", "known_error": "In our tests on 28 metals, its plasma frequencies missed the measured ones by 13% in the median and were mostly too high, most of all in the magnets Fe and FeSn, at 1.7 and 2.6 times the measured."}, "notes": ["BoltzTraP2 interpolated the bands from 315 irreducible k-points. The sums over the Fermi surface are at 300 K, without spin–orbit coupling. The plasma frequency is Drude's, unscreened. All electrons are taken to have one mean free path λ, which isn't calculated. Correlations that make electrons heavier are left out."], "values": {"plasma_frequency_eV": 5.07, "rms_fermi_velocity_1e5_m_per_s": 7.38, "resistivity_times_mean_free_path_1e-16_ohm_m2": 16.5, "lowest_plasma_frequency_eV": 4.33, "highest_plasma_frequency_eV": 5.4, "resistivity_times_mean_free_path_along_best_axis_1e-16_ohm_m2": 16.1, "resistivity_times_mean_free_path_along_worst_axis_1e-16_ohm_m2": 17.4}, "structure": {"cell": {"a": 7.336, "c": 3.259}, "sites": [["Mg", "3f", 0.3821, 0, 0], ["Rh", "1a", 0, 0, 0], ["Au", "2d", "1/3", "2/3", 0.5], ["Ga", "3g", 0.7307, 0, 0.5]], "relaxed_in": "r²SCAN", "starting_structure": "a calculated one, made by putting other elements into a structure from the Materials Project or the Crystallography Open Database and relaxing it with the learned potential PET-OMat"}, "ground_state": {"method": "r²SCAN", "program": "dft", "energy_above_hull_meV_per_atom": 8, "magnetic_order": "none"}, "notes_on_the_results": {"notes": ["The plasma frequency is 5.40 eV in the ab plane and 4.33 along c, with a root mean square of 5.07. On their own k-mesh, these sums have 0.30 states per eV and atom at the Fermi level.", "The resistivity times λ is 16.1 × 10⁻¹⁶ Ω m² in the ab plane and 17.4 along c, with a harmonic mean of 16.5."]}, "run_times": {"this_property": ["r²SCAN single point with band energies, 2 runs (9 atoms, 324 k-points): 25 s (bands at 64 k-points) and 31 s (bands at 132 k-points) on 4 vCPUs (AMD EPYC).", "r²SCAN single point with band energies, 3 runs (9 atoms, 324 k-points): from 19 s (bands at 315 k-points) to 23 s (bands at 320 k-points) on 16 vCPUs (AMD EPYC), summing to 63 s.", "BoltzTraP2, band interpolation and Boltzmann transport, 3 runs (9 atoms, 5 bands): from 13 s (132 irreducible k-points) to 15 s (315 irreducible k-points) on 4 vCPUs (Intel Xeon), summing to 42 s.", "Together these used 23 vCPU-minutes."]}}